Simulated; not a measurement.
{"formula": "GeSi3", "space_group": "P-4m2", "property": "a dopant's or impurity's charge states, levels and formation energy", "of": {"defect": "interstitial C"}, "series": ["Guests between the atoms in GeSi3 (P-4m2)", "C between the atoms in different crystals"], "results": {"r²SCAN": {"method": {"name": "r²SCAN supercell at one k-point, searched from several starting structures in PBEsol, corrected for its size, and set against HSE06's band edges, with the energies of the states that are stable or nearly so from a larger supercell of 96 atoms at four k-points", "program": "VASP 6.6.1 for the supercells and the alignment of the band edges, and our DFT code for the host's permittivities, gap in HSE06 and competing phases, with our own scripts for the search, the relaxations and the size correction", "known_error": "As it's run here, against 10 measured levels of interstitials (all in Si or Ge), this method was 0.08 eV off on average, or 7% of the gap (18% at worst), where guessing mid-gap is 27% off. Any that it didn't find in the gap (2) count as at its edge. That passed our mark. For impurities of all sorts it missed our pass mark in Ge, since it lacked over a fifth of the levels and it often mistook the change from one guest to another: 29 levels were 24% of the gap off on average, and mostly too high. The tests of the method as it's run here weren't blind: the calculation, and our rules for which values count, were refined after results on those cases had been seen, though nothing was fitted to them. Formation energies were checked only for 8 interstitial 3d metals in Si, and were 0.43 eV (16%) from measured ones on average, and mostly too low.", "formation_energies": "They are VASP's, all raised by 0.01 eV, which is our DFT code's difference from it on single points at a charge of 0, each with its own elements. That is because VASP's PAW files here are lighter."}, "values": {"host_band_gap_in_HSE06_eV": 0.92, "stable_charges": [1, 0, -1], "transition_levels": [{"charges": "+1/0", "above_valence_band_eV": 0.25, "below_conduction_band_eV": 0.67}, {"charges": "0/-1", "above_valence_band_eV": 0.88, "below_conduction_band_eV": 0.05}], "formation_energy_with_fermi_level_at_valence_band_top_eV": {"+1": 3.73, "0": 3.98, "-1": 4.86, "-2": 6.44}, "formation_energy_with_fermi_level_in_mid_gap_eV": 3.98, "growth_for_these_energies": {"favours_the_defect": "most", "chemical_potentials_from_elements_at_0_K_eV": {"C": -0.59}, "in_equilibrium_with": ["the phases into which the crystal would decompose, in its place", "elemental Si", "solid SiC from the Materials Project"]}, "unpaired_electrons": {"+1": 1, "0": 0, "-1": 1}, "capture_of_a_carrier": {"check_of_the_relaxation_energy": {"method": "r²SCAN in VASP, on its own structures, corrected for each cell's size", "in_the_first_supercell_at_one_k_point_eV": 0.09, "in_96_atoms_with_four_k_points_eV": 0.09}, "charge_before": 1, "captures": "electron", "zero_phonon_line_eV": 0.67, "relaxation_energy_eV": 0.09, "mean_phonon_energy_meV": 55, "huang_rhys_factor": 1.6, "classical_barrier_to_nonradiative_capture_eV": 0.93, "emission_peak_if_radiative_eV": 0.58, "emission_width_at_300_K_eV": 0.19}}, "bader_charges": {"method": "Bader's partition of r²SCAN's density in our DFT code, on VASP's structures and spins, in units of e. They are usually much smaller than formal charges.", "doubt": "For this defect, or for many in silicon, our DFT code warned of the partition, or left some electrons in basins without a nucleus. So all these charges may be far off.", "by_the_cell's_charge": {"+1": {"guest": -2.43, "nearest_neighbours": [{"element": "Si", "count": 3, "mean_charge": 0.7, "in_the_perfect_crystal": 0.13}]}, "0": {"guest": -2.73, "nearest_neighbours": [{"element": "Si", "count": 3, "mean_charge": 0.85, "in_the_perfect_crystal": 0.13}]}, "−1": {"guest": -2.73, "nearest_neighbours": [{"element": "Si", "count": 3, "mean_charge": 1.0, "in_the_perfect_crystal": 0.13}]}}}, "second_code": {"method": "Our DFT code repeated the stable states in r²SCAN as single points on VASP's structures and spins, with its own PAW files and its own energies of the elements. It then searched each for a lower electronic state, with the spin free and the atoms held. The structures, the band edges, any change in a larger supercell and any hydrogen-like estimate are taken from the first calculation, so those aren't checked.", "levels_above_valence_band": {"(+1/0)": {"VASP_eV": 0.25, "dft_eV": 0.24, "difference_as_percent_of_the_gap": -1.1}, "(0/−1)": {"VASP_eV": 0.88, "dft_eV": 0.88, "difference_as_percent_of_the_gap": -0.4}}, "formation_energy_from_the_elements_in_mid_gap": {"VASP_eV": 3.38, "dft_eV": 3.39, "difference_as_percent": 0.4}, "search_by_charge": {"+1": "It found no state more than 0.05 eV lower.", "0": "It found no state more than 0.05 eV lower.", "−1": "It found no state more than 0.05 eV lower."}}, "g0w0": {"method": "Our DFT code ran G₀W₀ from r²SCAN, without spin–orbit coupling, on the host's own cell, with a k-mesh of 4×4×3, and on the defect's closed shells, with the supercell's 48 sites and one k-point. A closed shell's quasiparticle gives the level with the atoms held, and our own code corrects that for the cell's size, taking its charge as a point. VASP's energy of the relaxation that follows is added where an electron leaves, and subtracted where one arrives. A level that takes several electrons at once is the mean of its steps. These levels weren't converged in the cell's size or checked against measurements, and a d or f level can depend strongly on the functional from which G₀W₀ starts.", "host's_gap_eV": 1.05, "levels": {"(+1/0)": {"r²SCAN's_level_as_percent_of_HSE06's_gap": 27, "G₀W₀'s_level_above_its_valence_band_eV": 0.26, "as_percent_of_its_gap": 24, "steps": [{"from_charge": 0, "to_charge": 1, "G₀W₀'s_level_with_the_atoms_held_eV": 0.1, "r²SCAN's_relaxation_energy_eV": 0.1, "change_in_a_larger_supercell_eV": 0.06}]}, "(0/−1)": {"r²SCAN's_level_as_percent_of_HSE06's_gap": 95, "G₀W₀'s_level_above_its_valence_band_eV": 0.97, "as_percent_of_its_gap": 92, "steps": [{"from_charge": 0, "to_charge": -1, "G₀W₀'s_level_with_the_atoms_held_eV": 1.08, "r²SCAN's_relaxation_energy_eV": 0.1, "change_in_a_larger_supercell_eV": -0.01}]}}}}, "HSE06": {"method": {"name": "HSE06 supercell at one k-point, with the atoms relaxed from where r²SCAN left them after a search in PBEsol, and corrected for its size, with r²SCAN's changes of energy in a larger supercell of 96 atoms at four k-points", "program": "Our DFT code, after the semilocal runs in VASP 6.6.1, with our own scripts for the search, the relaxations and the size correction", "known_error": "As it's run here, against 9 measured levels of interstitials (all in Si or Ge), this method was 0.13 eV off on average, or 12% of the gap (28% at worst), where guessing mid-gap is 26% off. Any that it didn't find in the gap (2) count as at its edge. That missed our pass mark, since it lacked over a fifth of the levels. It gave no value for 1 more. For impurities of all sorts it missed our pass mark in Ge, since it lacked over a fifth of the levels and it often mistook the change from one guest to another: 30 levels were 24% of the gap off on average, and mostly too high. The tests of the method as it's run here weren't blind: the calculation, and our rules for which values count, were refined after results on those cases had been seen, though nothing was fitted to them."}, "values": {"host_band_gap_eV": 0.91, "stable_charges": [1, 0, -1], "transition_levels": [{"charges": "+1/0", "above_valence_band_eV": 0.17, "below_conduction_band_eV": 0.74}, {"charges": "0/-1", "above_valence_band_eV": 0.91, "below_conduction_band_eV": 0.01}]}}, "DD-RSH-CAM": {"method": {"name": "DD-RSH-CAM supercell at one k-point, with the atoms relaxed from where r²SCAN left them after a search in PBEsol, and corrected for its size, with r²SCAN's changes of energy in a larger supercell of 96 atoms at four k-points", "program": "Our DFT code, after the semilocal runs in VASP 6.6.1, with our own scripts for the search, the relaxations and the size correction", "known_error": "As it's run here, against 9 measured levels of interstitials (all in Si or Ge), this method was 0.23 eV off on average, or 20% of the gap (54% at worst), and mostly too high, where guessing mid-gap is 26% off. Any that it didn't find in the gap (2) count as at its edge. That missed our pass mark, since it lacked over a fifth of the levels. It gave no value for 1 more. For impurities of all sorts it missed our pass mark in Ge, since it lacked over a fifth of the levels and it often mistook the change from one guest to another: 30 levels were 23% of the gap off on average, and mostly too high. The tests of the method as it's run here weren't blind: the calculation, and our rules for which values count, were refined after results on those cases had been seen, though nothing was fitted to them."}, "values": {"host_band_gap_eV": 0.86, "stable_charges": [1, 0, -1], "transition_levels": [{"charges": "+1/0", "above_valence_band_eV": 0.18, "below_conduction_band_eV": 0.68}, {"charges": "0/-1", "above_valence_band_eV": 0.86, "below_conduction_band_eV": 0.01}]}}}, "formation_energy_from_the_elements_in_mid_gap": {"about": "The guest comes from its element at 0 K, and any atom that it replaces returns to its own, so no compound limits their chemical potentials. The Fermi level is in the middle of HSE06's gap, and each method has its own lowest charge there. The elements have r²SCAN's structures and magnetic orders in each method, but for weak moments and moves worth under 0.05 eV, and any change that r²SCAN found in a larger supercell is added in each. Unless it's noted otherwise, the r²SCAN and rev-vdW-DF2 values are VASP's, shifted by our DFT code's difference from it on single points in r²SCAN. The HSE06 value comes from the same code and supercells as its levels, with no dispersion forces. The rev-vdW-DF2 value comes from single points in VASP on r²SCAN's structures and spins, at each charge within 0.5 eV of the lowest in r²SCAN. HSE06's and rev-vdW-DF2's formation energies haven't been checked against measurements.", "r²SCAN": {"program": "VASP, shifted towards our DFT code", "charge": 0, "energy_eV": 3.39}, "HSE06": {"program": "our DFT code", "charge": 0, "energy_eV": 3.54, "by_charge_with_fermi_level_at_valence_band_top_eV": {"+1": 3.37, "0": 3.54, "−1": 4.45}}, "rev-vdW-DF2": {"program": "VASP, shifted towards our DFT code", "charge": 0, "energy_eV": 3.24}, "agreement": {"on_the_sign": "they agree", "spread_eV": 0.3, "spread_as_percent_of_the_mean_size": 9}}, "explaining_quantities": {"about": "These are for the first supercell, and the charges that came out stable, except those whose energy is only an estimate. Each functional relaxes from the last one's structure, and stops once it's predicted to gain under 8 meV more (16 in r²SCAN, after its first step), so distances may be a few hundredths of an Å off its own minimum, or still the last one's. One k-point can split bonds that should be equal, by as much as 6% for a soft centre in a narrow gap, and so a splitting of that size doesn't show a real distortion. A guest's move off its site may be false too. Orbitals are Kohn–Sham ones at the supercell's one k-point, which misses the band edges, and count from that functional's own valence-band top with no correction for the cell's charge, so they aren't transition levels. The nearest atoms needn't all be bonded.", "host_band_edges_on_r²SCAN's_structure_with_the_mean_potentials_aligned": {"r²SCAN": {"valence_band_top_eV": 0.0, "conduction_band_bottom_eV": 0.57}, "HSE06": {"valence_band_top_eV": -0.23, "conduction_band_bottom_eV": 0.69}}, "host_static_permittivity_in_r²SCAN_principal_values": [12.4, 12.4, 12.4], "r²SCAN": {"moments_and_shares": "within VASP's atomic spheres", "by_charge": {"+1": {"nearest_atoms_Å": {"Si": [1.78, 1.83, 1.85, 3.29]}, "largest_move_of_a_host_atom_Å": 0.71, "the_cell's_moment_μB": 1, "moment_on_the_guest_μB": 0.3, "highest_filled_orbital": {"eV": -0.31, "percent_on_the_guest": 2}, "lowest_empty_orbital": {"eV": 0.26, "percent_on_the_guest": 39}}, "0": {"nearest_atoms_Å": {"Si": [1.75, 1.8, 1.83], "Ge": [3.23]}, "largest_move_of_a_host_atom_Å": 0.65, "the_cell's_moment_μB": 0, "highest_filled_orbital": {"eV": -0.02, "percent_on_the_guest": 36}, "lowest_empty_orbital": {"eV": 0.67, "percent_on_the_guest": 5}}, "-1": {"nearest_atoms_Å": {"Si": [1.77, 1.8, 1.8], "Ge": [3.24]}, "largest_move_of_a_host_atom_Å": 0.72, "the_cell's_moment_μB": 1, "moment_on_the_guest_μB": 0.02, "highest_filled_orbital": {"eV": 0.35, "percent_on_the_guest": 6}, "lowest_empty_orbital": {"eV": 1.05, "percent_on_the_guest": 3}}}}, "HSE06": {"moments_and_shares": "Hirshfeld's and Voronoi's, in our DFT code", "by_charge": {"+1": {"nearest_atoms_Å": {"Si": [1.78, 1.83, 1.85, 3.3]}, "largest_move_of_a_host_atom_Å": 0.71, "the_cell's_moment_μB": 1, "moment_on_the_guest_μB": 0.43, "highest_filled_orbital": {"eV": -0.35, "percent_on_the_guest": 2}, "lowest_empty_orbital": {"eV": 0.58, "percent_on_the_guest": 36}}, "0": {"nearest_atoms_Å": {"Si": [1.74, 1.8, 1.82], "Ge": [3.23]}, "largest_move_of_a_host_atom_Å": 0.64, "the_cell's_moment_μB": 0, "highest_filled_orbital": {"eV": -0.07, "percent_on_the_guest": 30}, "lowest_empty_orbital": {"eV": 1.07, "percent_on_the_guest": 3}}, "-1": {"nearest_atoms_Å": {"Si": [1.77, 1.8, 1.8], "Ge": [3.24]}, "largest_move_of_a_host_atom_Å": 0.72, "the_cell's_moment_μB": 1, "moment_on_the_guest_μB": 0.03, "highest_filled_orbital": {"eV": 0.44, "percent_on_the_guest": 4}, "lowest_empty_orbital": {"eV": 1.39, "percent_on_the_guest": 2}}}}, "DD-RSH-CAM": {"moments_and_shares": "Hirshfeld's and Voronoi's, in our DFT code", "by_charge": {"+1": {"nearest_atoms_Å": {"Si": [1.78, 1.83, 1.85, 3.3]}, "largest_move_of_a_host_atom_Å": 0.71, "the_cell's_moment_μB": 1, "moment_on_the_guest_μB": 0.43, "highest_filled_orbital": {"eV": -0.34, "percent_on_the_guest": 2}, "lowest_empty_orbital": {"eV": 0.59, "percent_on_the_guest": 34}}, "0": {"nearest_atoms_Å": {"Si": [1.74, 1.8, 1.82], "Ge": [3.23]}, "largest_move_of_a_host_atom_Å": 0.64, "the_cell's_moment_μB": 0, "highest_filled_orbital": {"eV": -0.08, "percent_on_the_guest": 29}, "lowest_empty_orbital": {"eV": 1.02, "percent_on_the_guest": 3}}, "-1": {"nearest_atoms_Å": {"Si": [1.77, 1.79, 1.8], "Ge": [3.24]}, "largest_move_of_a_host_atom_Å": 0.72, "the_cell's_moment_μB": 1, "moment_on_the_guest_μB": 0.03, "highest_filled_orbital": {"eV": 0.4, "percent_on_the_guest": 4}, "lowest_empty_orbital": {"eV": 1.29, "percent_on_the_guest": 2}}}}}, "structure": {"host": {"relaxed_in": "r²SCAN", "relaxed_by": "our DFT code", "cell": {"a": 3.886, "c": 5.493}, "sites": [["Ge", "1a", 0, 0, 0], ["Si", "1c", 0.5, 0.5, 0.5], ["Si", "2g", 0, 0.5, 0.2549]], "starting_structure": "an ordered model of a disordered alloy, made by putting other elements into a structure from the Materials Project or the Crystallography Open Database and relaxing it with the learned potential PET-OMat"}, "defect_in_r²SCAN": {"supercell_vectors_Å": [[-3.886, -7.771, -5.493], [3.886, -7.771, 5.493], [-7.771, 3.886, 5.493]], "the_16_nearest_atoms_from_the_guest_by_charge_Å": {"+1": [["Si", 1.18, 1.32, -0.09], ["Si", 0.47, -1.25, 1.25], ["Si", -1.28, 0.54, -1.21], ["Si", 0.73, -3.2, 0.01], ["Ge", -1.24, -1.25, -2.79], ["Ge", -1.33, -1.2, 2.8], ["Si", -3.26, 0.77, 0.03], ["Si", 0.74, 3.0, 1.39], ["Si", 2.91, 0.89, -1.53], ["Si", -1.2, -3.14, -1.33], ["Si", -3.23, -1.17, 1.35], ["Ge", 2.54, -1.13, 2.6], ["Ge", -1.15, 2.61, -2.64], ["Ge", 2.65, -1.14, -2.76], ["Ge", -1.25, 2.71, 2.72], ["Si", 2.66, -3.07, -1.34]], "0": [["Si", 1.11, 1.35, -0.02], ["Si", 0.44, -1.2, 1.27], ["Si", -1.32, 0.58, -1.12], ["Ge", -1.3, -1.16, -2.72], ["Si", 0.71, -3.16, 0.09], ["Ge", -1.33, -1.14, 2.86], ["Si", 2.88, 1.01, -1.43], ["Si", -3.3, 0.85, 0.08], ["Si", 0.7, 3.07, 1.42], ["Si", -1.21, -3.07, -1.27], ["Si", -3.24, -1.09, 1.42], ["Ge", 2.49, -1.07, 2.65], ["Ge", 2.61, -1.03, -2.66], ["Ge", -1.19, 2.65, -2.57], ["Ge", -1.27, 2.79, 2.77], ["Si", 2.63, -2.99, -1.27]], "-1": [["Si", 1.36, 1.12, 0.2], ["Si", 0.47, -1.21, 1.24], ["Si", -1.27, 0.55, -1.16], ["Ge", -1.26, -1.21, -2.72], ["Si", 0.77, -3.2, 0.1], ["Si", -3.24, 0.78, 0.06], ["Ge", -1.27, -1.21, 2.86], ["Si", 0.81, 2.97, 1.41], ["Si", 2.94, 0.92, -1.42], ["Si", -1.13, -3.11, -1.26], ["Si", -3.19, -1.16, 1.41], ["Ge", 2.53, -1.09, 2.61], ["Ge", -1.16, 2.59, -2.58], ["Ge", 2.68, -1.1, -2.68], ["Ge", -1.18, 2.72, 2.75], ["Si", 2.68, -3.06, -1.28]]}}}, "notes": {"on all the methods": ["Charges from +4 to −2 were calculated, in a supercell of 48 atoms whose images lie 10.3 Å apart. There, at one mean-value k-point, away from Γ, VASP relaxed 90 defect structures with PBEsol, and then, with r²SCAN, the best at each charge that the defect held. A relaxation stops, often at its first step in the second functional, once it is predicted to gain under 4 meV more in the first or 8 meV in the second (16 after its first step), and that gain is counted. One that runs out of steps may have up to 50 meV left. The size correction (after Kumagai and Oba) uses a static permittivity of 12.4. Of the structures in PBEsol, 36 began from random places, at charges of +1, 0 and −1, and one of these came to no usable end. Where PBEsol left other forms near the best there, the lowest few were relaxed in r²SCAN too. Last, one in PBEsol began from the best structure of a nearby charge. That stage, with its finds carried to nearby charges, lowered the first supercell's own state by 0.07 eV at −1.", "Only its likeliest places and some random ones were calculated, so a lower one may have been missed.", "A guest that takes a host atom's site, and leaves that atom between the others, can count as this defect too, but the search often misses such forms. The values aren't compared with those of the two as separate defects, which may cost less.", "Only the nearest neighbours are listed, so longer bonds may be left out.", "Every value leaves out spin–orbit coupling, which in r²SCAN narrows the host's gap by 0.04 eV (7%).", "The host was relaxed with its symmetry kept. On a coarser k-mesh that both codes took, VASP's gap with the supercell's PAW files differs from our DFT code's in HSE06 by +0.010 eV (+1.1%), and in DD-RSH-CAM by +0.031 eV (+3.5%).", "DD-RSH-CAM's share of exact exchange comes from the electronic permittivity in r²SCAN, and wasn't made self-consistent. Fitted to the screening in the random-phase approximation on r²SCAN's bands, its inverse range is 1.23 Å⁻¹.", "The search can still miss a lower structure. In 91 settled defects of a random sample, twelve further random starting structures at each charge that they held lowered the least energy at some Fermi level by over 0.1 eV in 11, in r²SCAN's first supercell. The median of those falls was 0.4 eV (17% of the gap), and the largest 1.9 eV. Counting unstable charges too, 27 of 424 states fell by over 0.1 eV. This record's values include no such further random structures.", "At a charge of −1, the stage with random starts replaced the search's earlier state, for a gain of under 0.5 eV. That earlier state didn't go on to any larger supercell or hybrid, where it could be the lower. ", "To scale any error here, 0.1 eV is 11% of this crystal's gap in HSE06. The tests and other runs of ours that the methods' notes cite mostly used earlier builds of the programs."], "on r²SCAN": ["Aligned by the mean electrostatic potential, HSE06's valence-band top lies 0.23 eV below r²SCAN's, and its conduction-band bottom 0.12 eV above r²SCAN's, whose gap is 0.57 eV with the supercell's settings. Unless it is said below, a deep level stays put while those edges move, so its depth changes by that edge's shift.", "With r²SCAN, VASP also relaxed the states that are stable or nearly so in a larger supercell, of 96 atoms whose images lie 13.5 Å apart, and corrected them likewise. That changed their energies by −0.04 eV at +1, +0.02 eV at 0 and +0.02 eV at −1. In that cell they and the perfect crystal were last relaxed with four k-points in place of one, which by itself changed their energies by up to 0.03 eV. The results include those changes, while the structures and the relaxation that follows a capture are the first cell's. Any other charge takes the change of the nearest one that was repeated. Counting from the valence-band top, the first cell alone gave (+1/0) at 0.19 eV; (0/−1) at 0.89 eV.", "At a charge of +1, with one unpaired electron and 53% of the atoms' spin on one C, it has 3 Si at 1.78 to 1.85 Å, and one Si atom has moved 0.7 Å away from it. At a charge of 0, it has 3 Si at 1.75 to 1.83 Å. At a charge of −1, with one unpaired electron and 50% of the atoms' spin on one Si, it has 3 Si at 1.77 to 1.80 Å, and one Si atom has moved 0.7 Å away from it.", "At a charge of −2 it or the atoms near it can rearrange, but the best such structure that was found misses being stable by 0.66 eV where it comes nearest: it has 3 Si at 1.81 Å, and one Si atom has moved 0.9 Å away from it.", "These energies put the crystal 8 meV per atom above its competing phases of other formulas, which is within the functional's error, so it is taken as level with them, which narrows the chemical potentials' range or fixes them. From its element at 0 K, whatever else that would form, it costs 0.59 eV less.", "At a charge of +1 the defect can capture an electron from the conduction-band bottom, which frees 0.67 eV. The atoms then move, by 1.2 amu^½ Å in mass-weighted distance, and give 0.09 eV to phonons, so the emission peaks at 0.58 eV. By the forces that set off that motion, the phonons' mean energy is 55 meV, and so the Huang–Rhys factor is 1.6. That makes the band 0.17 eV wide at half its height in the cold, and 0.19 eV at 300 K. The two states' parabolas cross 0.93 eV up, which is the classical barrier to capture without light. Any error in HSE06's gap passes into these energies. Stiff modes rule the phonons' mean energy, so the Huang–Rhys factor is a lower bound. In our tests of an earlier version of this method in GaN, emission peaks were 0.15 to 0.9 eV too low, or 4 to 26% of its gap.", "These numbers aren't settled, and are only for information. With the Fermi level at the valence-band top, the formation energy came out at 4.89 eV at a charge of +2.", "With the Fermi level at the valence-band top, the formation energy is 6.65 eV at a charge of +4. By these runs that charge is never stable, and in a larger cell the defect may not keep it.", "The level (0/−1) lies inside r²SCAN's own conduction band, and would leave the gap if it moved with that edge to HSE06's. The level (0/−1) lies so near the conduction-band bottom that the charge −1 may not be stable.", "The chemical potentials rest on energies at 0 K in r²SCAN, by our DFT code, of the elements, the host and any competing phases, each relaxed within its symmetry and searched for lower magnetic states in small cells. Those phases were picked from lists of known and predicted crystals by earlier calculations and learned potentials' estimates, so one may have been missed. Unmeasured cells that seem to be only the host with a little of the guest weren't counted."], "on HSE06": ["Our DFT code then relaxed the perfect cell and seven of the defect's structures in HSE06, on the same lattice. The perfect cell's atoms hardly moved. The valence-band top and the gap of 0.91 eV are HSE06's by our DFT code for the crystal's own cell, whose atoms were relaxed likewise, but on a k-mesh and with its symmetry kept. That narrowed the gap by 0.01 eV.", "At each structure's end our DFT code searched for a lower electronic state, with the net spin free. The atoms were held in that search, so it can miss a state that is lower only once they have moved. For the states that count it found none more than 0.03 eV lower.", "With r²SCAN, VASP also relaxed the states that are stable or nearly so in a larger supercell, of 96 atoms whose images lie 13.5 Å apart, and corrected them likewise. That changed their energies by −0.04 eV at +1, +0.02 eV at 0 and +0.02 eV at −1. In that cell they and the perfect crystal were last relaxed with four k-points in place of one, which by itself changed their energies by up to 0.03 eV. HSE06 wasn't run in that cell, and its energies at those charges are given the same changes. Any other charge takes the change of the nearest one that was repeated.", "As the Fermi level rises through the gap, the defect's charge goes from +1 to 0, then −1. (+1/0) lies 0.17 eV above the valence-band top and 0.74 eV below the conduction-band bottom. (0/−1) lies 0.91 eV above the valence-band top and 0.01 eV below the conduction-band bottom.", "Counting from the valence-band top, the study from r²SCAN's energies, in HSE06's gap of 0.92 eV on r²SCAN's structure, has (+1/0) at 0.25 eV; (0/−1) at 0.88 eV.", "At a charge of +1, with one unpaired electron and 43% of the atoms' spin on one C, it has 3 Si at 1.78 to 1.85 Å, and one Si atom has moved 0.7 Å away from it. At a charge of 0, it has 3 Si at 1.74 to 1.82 Å. At a charge of −1, with one unpaired electron and 36% of the atoms' spin on one Si, it has 3 Si at 1.77 to 1.80 Å, and one Si atom has moved 0.7 Å away from it.", "At a charge of −2 it can rearrange, but the best such structure that was found misses being stable by 0.42 eV where it comes nearest: it has 3 Si at 1.80 Å, and one Si atom has moved 0.9 Å away from it.", "The defect's own relaxation in HSE06 gained 0.00 eV at +4, 0.01 eV at +2, 0.01 eV at +1, 0.01 eV at 0, 0.00 eV at −1 and 0.01 eV at −2.", "At a charge of +1 the defect can capture an electron from the conduction-band bottom, which frees 0.74 eV. The atoms then move, by 1.2 amu^½ Å in mass-weighted distance, and give 0.10 eV to phonons, so the emission peaks at 0.64 eV. By the forces that set off that motion, the phonons' mean energy is 57 meV, and so the Huang–Rhys factor is 1.7. That makes the band 0.18 eV wide at half its height in the cold, and 0.20 eV at 300 K. The two states' parabolas cross 1.1 eV up, which is the classical barrier to capture without light. Any error in HSE06's gap passes into these energies. Stiff modes rule the phonons' mean energy, so the Huang–Rhys factor is a lower bound. This hybrid's light, as it's calculated here, wasn't checked against measurement.", "The level (0/−1) lies so near the conduction-band bottom that the charge −1 may not be stable."], "on DD-RSH-CAM": ["Our DFT code then relaxed the perfect cell and seven of the defect's structures in DD-RSH-CAM, on the same lattice. The perfect cell's atoms hardly moved. The valence-band top and the gap of 0.86 eV are DD-RSH-CAM's by our DFT code for the crystal's own cell, whose atoms were relaxed likewise, but on a k-mesh and with its symmetry kept. That narrowed the gap by 0.03 eV. DD-RSH-CAM's share of exact exchange falls from 100% at short range to 8% at long range, which is the inverse of the crystal's electronic permittivity, and is half way between at 0.4 Å.", "At each structure's end our DFT code searched for a lower electronic state, with the net spin free. The atoms were held in that search, so it can miss a state that is lower only once they have moved. For the states that count it found none more than 0.03 eV lower.", "With r²SCAN, VASP also relaxed the states that are stable or nearly so in a larger supercell, of 96 atoms whose images lie 13.5 Å apart, and corrected them likewise. That changed their energies by −0.04 eV at +1, +0.02 eV at 0 and +0.02 eV at −1. In that cell they and the perfect crystal were last relaxed with four k-points in place of one, which by itself changed their energies by up to 0.03 eV. DD-RSH-CAM wasn't run in that cell, and its energies at those charges are given the same changes. Any other charge takes the change of the nearest one that was repeated.", "As the Fermi level rises through the gap, the defect's charge goes from +1 to 0, then −1. (+1/0) lies 0.18 eV above the valence-band top and 0.68 eV below the conduction-band bottom. (0/−1) lies 0.86 eV above the valence-band top and 0.01 eV below the conduction-band bottom.", "Counting from the valence-band top, the study from r²SCAN's energies, in HSE06's gap of 0.9 eV, has (+1/0) at 0.25 eV; (0/−1) at 0.88 eV. That puts (+1/0) 0.67 eV and (0/−1) 0.05 eV below HSE06's conduction-band bottom.", "At a charge of +1, with one unpaired electron and 43% of the atoms' spin on one C, it has 3 Si at 1.78 to 1.85 Å, and one Si atom has moved 0.7 Å away from it. At a charge of 0, it has 3 Si at 1.74 to 1.82 Å. At a charge of −1, with one unpaired electron and 34% of the atoms' spin on one Si, it has 3 Si at 1.77 to 1.80 Å, and one Si atom has moved 0.7 Å away from it.", "At a charge of −2 it can rearrange, but the best such structure that was found misses being stable by 0.39 eV where it comes nearest: it has 3 Si at 1.80 Å, and one Si atom has moved 0.9 Å away from it.", "The defect's own relaxation in DD-RSH-CAM gained 0.01 eV at +4, 0.01 eV at +2, 0.01 eV at +1, 0.01 eV at 0, 0.01 eV at −1 and 0.01 eV at −2.", "At a charge of +1 the defect can capture an electron from the conduction-band bottom, which frees 0.68 eV. The atoms then move, by 1.2 amu^½ Å in mass-weighted distance, and give 0.10 eV to phonons, so the emission peaks at 0.59 eV. By the forces that set off that motion, the phonons' mean energy is 55 meV, and so the Huang–Rhys factor is 1.8. That makes the band 0.17 eV wide at half its height in the cold, and 0.19 eV at 300 K. The two states' parabolas cross 0.88 eV up, which is the classical barrier to capture without light. Any error in DD-RSH-CAM's gap passes into these energies. Stiff modes rule the phonons' mean energy, so the Huang–Rhys factor is a lower bound. This hybrid's light, as it's calculated here, wasn't checked against measurement.", "The level (0/−1) lies so near the conduction-band bottom that the charge −1 may not be stable."]}, "run_times": ["HSE06 single point, with a search for lower states, in our DFT code, 2 runs (48 to 49 atoms): 133 to 216 s each on 8 vCPUs (AMD EPYC, Intel Xeon).", "HSE06 relaxation, with a search for lower states, in our DFT code, 8 runs (48 to 49 atoms): 93 to 662 s each on 8 vCPUs (AMD EPYC, Intel Xeon).", "HSE06 band edges of the host in our DFT code, 2 runs (4 atoms): 6 s each on 16 vCPUs (AMD EPYC).", "HSE06 relaxation of the host's own cell in our DFT code (4 atoms): 11 s on 8 vCPUs (Intel Xeon).", "DD-RSH-CAM single point, with a search for lower states, in our DFT code, 2 runs (48 to 49 atoms): 63 to 189 s each on 8 vCPUs (AMD EPYC).", "DD-RSH-CAM relaxation, with a search for lower states, in our DFT code, 8 runs (48 to 49 atoms): 189 to 1,091 s each on 8 vCPUs (AMD EPYC, Intel Xeon).", "DD-RSH-CAM band edges of the host in our DFT code, 2 runs (4 atoms): 6 to 7 s each on 16 vCPUs (AMD EPYC).", "DD-RSH-CAM relaxation of the host's own cell in our DFT code (4 atoms): 11 s on 8 vCPUs (AMD EPYC).", "HSE06 single point of a reference in our DFT code (4 atoms): 16 s on 8 vCPUs (AMD EPYC).", "r²SCAN single point, with a search for lower states, in our DFT code, 4 runs (48 to 49 atoms): 23 to 99 s each on 8 vCPUs (AMD EPYC, Intel Xeon).", "r²SCAN single point of a reference in our DFT code (4 atoms): 4 s on 8 vCPUs (AMD EPYC).", "G₀W₀ of the host in our DFT code (4 atoms): 16 s on 16 vCPUs (Intel Xeon).", "G₀W₀ of a doped supercell in our DFT code (49 atoms): 46 s on 16 vCPUs (Intel Xeon)."]}